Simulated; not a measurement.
{"formula": "C12H8Br2N4Ni", "space_group": "Pnnm", "property": "electric field gradients and quadrupole couplings", "method": {"name": "r²SCAN+rVV10", "program": "our DFT code", "known_error": "In our tests on 74 crystals, none a known magnet or with a U, 83 quadrupole couplings lay typically 10% from the measured ones, but small ones can be far off, and in four salts with nearly degenerate d orbitals Fe's Mössbauer splittings were mostly 1.6 to 3 times too large."}, "notes": ["The gradients are for atoms at rest. Vzz is the tensor's principal value of largest size. A coupling is the size of eQVzz/h, for the isotope's tabulated quadrupole moment Q (Stone, IAEA, INDC(NDS)-0833, 2021). A site's number counts its element's sites in the structure's order.", "The gradient at Ni is less sure than the known error says. In our repeats of gradients over 0.3 × 10²¹ V/m² that passed our other checks, our DFT code's and VASP's sizes differed by over a quarter at 17 of 48 sites of Ni and 12 of 44 of Ir, against 4% of all others.", "The gradients are those of the magnetic state, whose order, uneven filling of the orbitals or slight distortion can give a site a gradient or an asymmetry that the structure's symmetry forbids. Where it makes a site's atoms differ, the largest is given. An NQR line leaves out the hyperfine field of that order, which would split it.", "Our tests had no ²H, and no ¹⁴N in a molecule. Where water or a CH₃, NH₃ or NH₄ group turns, a measured coupling is an average, and can be far smaller.", "The remaining notes are on the crystal's structure and ground state.", "Without a U, the gap in r²SCAN+rVV10 of a compound with moments on an open d shell can be several times too narrow.", "r²SCAN+rVV10 can choose the wrong magnetic order, or give one to a crystal that really has none."], "caution": "Some of these results are doubtful; see the notes after them.", "structure": {"cell": {"a": 7.133, "b": 26.516, "c": 3.688}, "sites": [["Ni", "2a", 0, 0, 0], ["C", "4g", 0.0534, 0.1122, 0], ["C", "4g", 0.1429, 0.1584, 0], ["C", "4g", 0.3386, 0.1588, 0], ["C", "4g", 0.3323, 0.0688, 0], ["C", "4g", 0.4347, 0.113, 0], ["C", "4g", 0.4417, 0.2048, 0], ["N", "4g", 0.1446, 0.068, 0], ["N", "4g", 0.4682, 0.7589, 0], ["H", "4g", 0.0978, 0.8902, 0], ["H", "4g", 0.0638, 0.1931, 0], ["H", "4g", 0.4024, 0.0327, 0], ["H", "4g", 0.4139, 0.8887, 0], ["Br", "4g", 0.2823, 0.4665, 0]], "relaxed_in": "r²SCAN+rVV10", "starting_structure": "a measured one from the Crystallography Open Database"}, "values": {"sites": {"Ni": {"Vzz_1e21_V_per_m2": -6.41, "asymmetry": 0.02, "isotope": "61Ni", "quadrupole_coupling_size_MHz": 25.1, "highest_NQR_line_MHz": 12.6}, "C1": {"Vzz_1e21_V_per_m2": 3.06, "asymmetry": 0.86}, "C2": {"Vzz_1e21_V_per_m2": 3.18, "asymmetry": 0.35}, "C3": {"Vzz_1e21_V_per_m2": -2.52, "asymmetry": 0.64}, "C4": {"Vzz_1e21_V_per_m2": 3.25, "asymmetry": 0.84}, "C5": {"Vzz_1e21_V_per_m2": 2.89, "asymmetry": 0.23}, "C6": {"Vzz_1e21_V_per_m2": -3.47, "asymmetry": 0.05}, "N1": {"Vzz_1e21_V_per_m2": -6.65, "asymmetry": 0.28, "isotope": "14N", "quadrupole_coupling_size_MHz": 3.29, "highest_NQR_line_MHz": 2.7}, "N2": {"Vzz_1e21_V_per_m2": -8.52, "asymmetry": 0.02, "isotope": "14N", "quadrupole_coupling_size_MHz": 4.21, "highest_NQR_line_MHz": 3.18}, "H1": {"Vzz_1e21_V_per_m2": 2.89, "asymmetry": 0.08, "isotope": "2H", "quadrupole_coupling_size_MHz": 0.199, "highest_NQR_line_MHz": 0.154}, "H2": {"Vzz_1e21_V_per_m2": 2.82, "asymmetry": 0.08, "isotope": "2H", "quadrupole_coupling_size_MHz": 0.195, "highest_NQR_line_MHz": 0.15}, "H3": {"Vzz_1e21_V_per_m2": 2.86, "asymmetry": 0.08, "isotope": "2H", "quadrupole_coupling_size_MHz": 0.197, "highest_NQR_line_MHz": 0.152}, "H4": {"Vzz_1e21_V_per_m2": 2.91, "asymmetry": 0.07, "isotope": "2H", "quadrupole_coupling_size_MHz": 0.201, "highest_NQR_line_MHz": 0.154}, "Br": {"Vzz_1e21_V_per_m2": -19.5, "asymmetry": 0.19, "Vzz_axis": "at 89° to its shortest bond (to Ni)", "isotope": "79Br", "quadrupole_coupling_size_MHz": 146, "highest_NQR_line_MHz": 73.3}}}, "ground_state": {"method": "r²SCAN+rVV10", "program": "our DFT code", "energy_above_hull_meV_per_atom": 283, "magnetic_order": "ferromagnetic", "kind_of_order_is_decided_in_this_method": false}, "notes_on_the_results": {"notes": ["By Löwdin's projections, Br's p orbital along the axis of Vzz holds 1.95 electrons, and the two across it 1.81 each on average. These counts move charge from anions to cations, so they compare only between sites with like neighbours, and to about 0.03 electron. In our tests an imbalance of under 0.2 electron followed the gradient poorly.", "Where the asymmetry is near 1, Vzz's sign and axis say little.", "The remaining notes are on the crystal's structure and ground state.", "The magnetic order is undecided, since the lowest states are too close to rank with confidence."]}, "run_times": {"this_property": ["Our DFT code, r²SCAN+rVV10 single point with electric field gradients (54 atoms, 56 k-points, spin-polarised): 59 s on 16 vCPUs (AMD EPYC).", "Our DFT code, r²SCAN+rVV10 single point (54 atoms, 56 k-points, spin-polarised): 74 s on 16 vCPUs (AMD EPYC).", "Together these used 35 vCPU-minutes."]}}